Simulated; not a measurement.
{"material": "Ru(0001) on YVO₄(110) (zircon structure)", "family": "metal films on oxides and halides", "design": {"metal": "Ru(0001)", "substrate": "YVO4(110)"}, "interface": "Ru(0001) on YVO₄(110) (zircon structure)", "metal_structure": "hcp", "model": "A clean film on a clean face, at 0 K. It is strained to a common cell with at least six of its atoms to a layer, and never to a smaller one or a multiple of that, even where the two lattices match, so it usually meets the face at many different sites. The work of adhesion is the work to part them, or twice the metal's surface energy if that is less. The contact angle follows from it by the Young–Dupré equation.", "method": "r²SCAN+rVV10 with PAW at 450 eV, in the DFT code. The learned potential PET-MAD searched for the face's reconstruction and the film's placing, and DFT relaxed the lowest that it found, with the ceramic's lower half held and the film's outer layers rigid. There is no dipole correction. Each material's crystal and surface energy, and an insulator's band edges, were calculated once beforehand, and aren't among this design's timed runs.", "check_against_measurements": {"summary": "The work of adhesion was compared with published wetting, mostly read at second hand (Harding 1970, Ogino 1973, Li 1992, Gladkikh 2015, and others). Nearly all is of liquid drops, whose works were divided by 0.78, the median ratio of the liquids' measured tensions to the calculated surface energies. On 46 pairs, changes were 0.73 J/m² off, against 0.84 for predicting none, but changes of substrate alone were no better than predicting none, and Fe, Co and Ni on silica came out about 1 J/m² too low. So the least change is supported only for a change of metal. A single contact angle, fitted to all pairs, does better, at 0.60. Pairs that reacted in the laboratory were left out, though some are allowed here, such as Ti on MgO. The angle was not scored, and the height and the barrier are unchecked. Three pairs that were found later, on Y₂O₃ and BaTiO₃, were missed by 0.4 to 0.6 J/m², and leave those figures nearly as they are. Only 16 of the listed crystals were compared, so the rest are unchecked, as are films of Sb, Bi and compounds.", "properties": {"work of adhesion": {"bar": "missed, with an error in a change of 0.73 J/m² where at most 0.45 was allowed, and 73% of signs right where 80% were needed", "least_change_taken_as_resolved": "0.8 J/m²"}}, "failed": {"a work of adhesion's change between two substrates": "an error in a change of 0.68 J/m², against a bar of 0.45 and 0.60 for predicting no change"}}, "known_limit": "The work to part is the strained film's, while the metal's surface energy is the unstrained one. The contact angle, the cap on the work of adhesion and any interface energy therefore mix the two, and may be biased where the strain changes the film's area by over 5%, as it does in this cell. The size of that bias wasn't calculated.", "warnings": ["A barrier below about 1 eV may be no barrier at all, since r²SCAN's Fermi level stops near its own conduction edge, which lies up to 0.8 eV below HSE06's.", "There is no Hubbard U, and no spin unless the metal is a magnet, so electrons that pass to the oxide's cations are poorly described."], "work_of_adhesion_J_per_m2": 1.13, "work_to_part_J_per_m2": 1.13, "work_to_part_before_sides_relax_J_per_m2": 1.58, "work_to_part_by_PET_MAD_J_per_m2": 0.65, "contact_angle_degrees": 131, "metal_surface_energy_J_per_m2": 3.24, "ceramic_surface_energy_mean_of_both_faces_J_per_m2": 1.07, "first_layer_above_highest_ceramic_atom_angstrom": 1.83, "first_layer_to_nearest_ceramic_atom": {"Ru–O": {"least_angstrom": 2.05, "mean_angstrom": 2.63}, "Ru–Y": {"least_angstrom": 3.02, "mean_angstrom": 3.65}, "Ru–V": {"least_angstrom": 2.68, "mean_angstrom": 3.49}}, "in_the_top_angstrom_of_a_cell_of_the_bare_face": "2 O and 1 V", "area_angstrom2": 94.5, "film_principal_strains": [0.0075, -0.0682], "angle_as_laid_between_film_shortest_in_plane_bond_and_face_shortest_repeat_degrees": 29.9, "k_mesh": [3, 3, 1], "electron_barrier_with_HSE06_edges_eV": 0.59, "ceramic_HSE06_gap_on_its_mesh_eV": 4.5, "barrier_range_over_the_middle_atoms_eV": 0.4, "barrier_definition": "The bulk's HSE06 conduction edge, lined up on the electrostatic potential at the slab's middle atoms, less the slab's r²SCAN+rVV10 Fermi level. The range is the span of those atoms' line-ups. That span is between single sites of a thin, relaxed slab, and isn't the mean's error. In 173 test designs the innermost atoms alone moved the mean by at most about 0.25 eV.", "bulk_HSE06_and_r2SCAN_edges_seconds_on_16_CPUs": 278, "crystals": ["YVO₄ is indexed in I41/amd, with a = 7.105 Å, c = 6.272 Å, as DFT relaxed it. It started from the Crystallography Open Database's entry 9009764, which PET-MAD relaxed first."], "structure_relaxed_by_PET_MAD": {"cell_angstrom": [[-8.523, 5.32, 0.0], [-0.72, -10.641, 0.0], [0.0, 0.0, 28.87]], "elements": ["O", "O", "O", "O", "O", "O", "Y", "Y", "Y", "V", "V", "V", "O", "O", "O", "O", "O", "O", "O", "O", "O", "O", "O", "O", "Y", "Y", "Y", "V", "V", "V", "O", "O", "O", "O", "O", "O", "O", "O", "O", "O", "O", "O", "Y", "Y", "Y", "V", "V", "V", "O", "O", "O", "O", "O", "O", "O", "O", "O", "O", "O", "O", "Y", "Y", "Y", "V", "V", "V", "O", "O", "O", "O", "O", "O", "Ru", "Ru", "Ru", "Ru", "Ru", "Ru", "Ru", "Ru", "Ru", "Ru", "Ru", "Ru", "Ru", "Ru", "Ru", "Ru", "Ru", "Ru", "Ru", "Ru", "Ru", "Ru", "Ru", "Ru", "Ru", "Ru", "Ru", "Ru", "Ru", "Ru", "Ru", "Ru", "Ru", "Ru", "Ru", "Ru", "Ru", "Ru", "Ru", "Ru", "Ru", "Ru", "Ru", "Ru", "Ru", "Ru", "Ru", "Ru", "Ru", "Ru", "Ru", "Ru", "Ru", "Ru", "Ru", "Ru", "Ru", "Ru", "Ru", "Ru", "Ru", "Ru", "Ru", "Ru"], "positions_angstrom": [[-0.342, -3.868, 5.5], [-2.943, 1.452, 5.5], [-6.264, -3.868, 5.5], [-2.982, -1.449, 5.501], [-6.303, -6.769, 5.501], [-8.904, -1.449, 5.501], [-4.623, -2.659, 6.578], [-7.224, 2.661, 6.578], [-2.022, -7.98, 6.578], [-0.363, -5.318, 6.372], [-2.964, 0.002, 6.372], [-6.285, -5.318, 6.372], [-7.462, 0.364, 7.326], [-1.539, 0.364, 7.326], [-4.86, -4.957, 7.326], [-4.39, -0.36, 7.323], [-7.712, -5.681, 7.323], [-1.789, -5.681, 7.323], [-3.048, -3.08, 8.087], [-5.649, 2.24, 8.087], [-8.97, -3.08, 8.087], [-0.278, -2.238, 8.085], [-3.599, -7.559, 8.085], [-6.2, -2.238, 8.085], [-3.323, -5.32, 8.95], [-5.924, 0.0, 8.95], [-0.002, 0.0, 8.95], [-1.662, -2.66, 9.0], [-4.263, 2.66, 9.0], [-7.584, -2.66, 9.0], [-1.451, -4.076, 9.915], [-4.052, 1.245, 9.915], [-7.373, -4.076, 9.915], [-1.87, -1.245, 9.915], [-5.191, -6.565, 9.915], [-7.792, -1.245, 9.915], [-4.823, -1.238, 10.624], [-7.455, 4.077, 10.576], [-2.214, -6.579, 10.614], [-7.021, 1.235, 10.596], [-1.782, -9.413, 10.63], [-4.412, -4.061, 10.612], [-0.363, -5.326, 11.513], [-2.951, -0.005, 11.52], [-6.293, -5.313, 11.482], [-4.611, -2.652, 11.536], [-7.247, 2.662, 11.484], [-2.003, -7.993, 11.529], [-3.222, -2.197, 12.446], [-5.866, 3.137, 12.376], [-0.646, -7.533, 12.479], [-8.63, 2.196, 12.393], [-3.391, -8.461, 12.415], [-5.991, -3.09, 12.456], [-1.343, -0.429, 13.276], [-4.711, -5.733, 13.142], [-7.343, -0.381, 13.273], [-1.936, -4.936, 13.243], [-4.548, 0.422, 13.223], [-7.841, -4.884, 13.193], [-1.645, -2.696, 13.944], [-4.292, 2.677, 13.877], [-7.563, -2.643, 13.961], [-3.359, -5.344, 14.136], [-5.947, 0.081, 14.187], [0.084, -0.079, 14.177], [-8.164, 3.639, 14.805], [-3.242, -6.938, 14.903], [-5.711, -1.499, 14.966], [-3.616, -3.782, 14.861], [-6.1, 1.725, 14.848], [-0.81, -9.169, 15.068], [-12.525, -1.782, 16.846], [-12.009, 6.162, 16.943], [-10.419, -3.19, 16.963], [-12.155, 3.529, 16.999], [-9.943, 4.79, 16.989], [-8.266, -4.444, 16.86], [-12.351, 0.918, 16.838], [-10.054, 2.139, 17.009], [-7.78, 3.524, 16.862], [-14.693, -0.513, 16.934], [-10.23, -0.502, 16.966], [-7.95, 0.812, 16.964], [-14.183, 7.43, 16.845], [-8.126, -1.796, 17.01], [-14.33, 4.751, 16.83], [-14.54, 2.13, 16.981], [-12.651, 7.549, 18.994], [-12.833, 4.88, 19.047], [-10.517, 6.2, 19.065], [-13.004, 2.203, 19.078], [-10.695, 3.536, 19.093], [-8.363, 4.874, 19.032], [-13.175, -0.446, 19.008], [-10.895, 0.862, 19.062], [-8.539, 2.228, 19.055], [-14.781, 8.838, 18.989], [-11.068, -1.804, 19.033], [-8.74, -0.428, 19.08], [-14.943, 6.189, 19.03], [-8.922, -3.118, 19.067], [-15.132, 3.54, 19.091], [-15.314, 0.866, 19.028], [-12.546, -1.806, 21.242], [-12.006, 6.175, 21.242], [-10.416, -3.136, 21.242], [-12.186, 3.515, 21.242], [-9.876, 4.845, 21.242], [-8.285, -4.466, 21.242], [-12.366, 0.855, 21.242], [-10.056, 2.185, 21.242], [-7.745, 3.515, 21.242], [-14.677, -0.476, 21.242], [-10.236, -0.476, 21.242], [-7.925, 0.855, 21.242], [-14.137, 7.505, 21.242], [-8.105, -1.806, 21.242], [-14.317, 4.845, 21.242], [-14.497, 2.185, 21.242], [-12.657, 7.505, 23.37], [-12.837, 4.845, 23.37], [-10.526, 6.175, 23.37], [-13.016, 2.185, 23.37], [-10.706, 3.515, 23.37], [-8.395, 4.845, 23.37], [-13.196, -0.476, 23.37], [-10.886, 0.855, 23.37], [-8.575, 2.185, 23.37], [-14.787, 8.835, 23.37], [-11.066, -1.806, 23.37], [-8.755, -0.476, 23.37], [-14.967, 6.175, 23.37], [-8.935, -3.136, 23.37], [-15.147, 3.515, 23.37], [-15.327, 0.855, 23.37]]}, "structure_relaxed_by_DFT": {"cell_angstrom": [[-8.523, 5.32, 0.0], [-0.72, -10.641, 0.0], [0.0, 0.0, 28.87]], "elements": ["O", "O", "O", "O", "O", "O", "Y", "Y", "Y", "V", "V", "V", "O", "O", "O", "O", "O", "O", "O", "O", "O", "O", "O", "O", "Y", "Y", "Y", "V", "V", "V", "O", "O", "O", "O", "O", "O", "O", "O", "O", "O", "O", "O", "Y", "Y", "Y", "V", "V", "V", "O", "O", "O", "O", "O", "O", "O", "O", "O", "O", "O", "O", "Y", "Y", "Y", "V", "V", "V", "O", "O", "O", "O", "O", "O", "Ru", "Ru", "Ru", "Ru", "Ru", "Ru", "Ru", "Ru", "Ru", "Ru", "Ru", "Ru", "Ru", "Ru", "Ru", "Ru", "Ru", "Ru", "Ru", "Ru", "Ru", "Ru", "Ru", "Ru", "Ru", "Ru", "Ru", "Ru", "Ru", "Ru", "Ru", "Ru", "Ru", "Ru", "Ru", "Ru", "Ru", "Ru", "Ru", "Ru", "Ru", "Ru", "Ru", "Ru", "Ru", "Ru", "Ru", "Ru", "Ru", "Ru", "Ru", "Ru", "Ru", "Ru", "Ru", "Ru", "Ru", "Ru", "Ru", "Ru", "Ru", "Ru", "Ru", "Ru"], "positions_angstrom": [[-0.342, -3.868, 5.5], [-2.943, 1.452, 5.5], [-6.264, -3.868, 5.5], [-2.982, -1.449, 5.501], [-6.303, -6.769, 5.501], [-8.904, -1.449, 5.501], [-4.623, -2.659, 6.578], [-7.224, 2.661, 6.578], [-2.022, -7.98, 6.578], [-0.363, -5.318, 6.372], [-2.964, 0.002, 6.372], [-6.285, -5.318, 6.372], [-7.462, 0.364, 7.326], [-1.539, 0.364, 7.326], [-4.86, -4.957, 7.326], [-4.39, -0.36, 7.323], [-7.712, -5.681, 7.323], [-1.789, -5.681, 7.323], [-3.048, -3.08, 8.087], [-5.649, 2.24, 8.087], [-8.97, -3.08, 8.087], [-0.278, -2.238, 8.085], [-3.599, -7.559, 8.085], [-6.2, -2.238, 8.085], [-3.323, -5.32, 8.95], [-5.924, 0.0, 8.95], [-0.002, 0.0, 8.95], [-1.662, -2.66, 9.0], [-4.263, 2.66, 9.0], [-7.584, -2.66, 9.0], [-1.451, -4.076, 9.915], [-4.052, 1.245, 9.915], [-7.373, -4.076, 9.915], [-1.87, -1.245, 9.915], [-5.191, -6.565, 9.915], [-7.792, -1.245, 9.915], [-4.825, -1.236, 10.582], [-7.451, 4.08, 10.533], [-2.216, -6.574, 10.56], [-7.018, 1.242, 10.543], [-1.779, -9.414, 10.581], [-4.405, -4.064, 10.56], [-0.362, -5.32, 11.545], [-2.938, -0.004, 11.556], [-6.287, -5.308, 11.513], [-4.599, -2.653, 11.492], [-7.241, 2.663, 11.446], [-1.998, -7.987, 11.48], [-3.211, -2.207, 12.394], [-5.864, 3.12, 12.342], [-0.647, -7.532, 12.427], [-8.621, 2.209, 12.353], [-3.374, -8.438, 12.381], [-5.966, -3.095, 12.419], [-1.374, -0.416, 13.283], [-4.715, -5.763, 13.11], [-7.317, -0.394, 13.189], [-1.922, -4.918, 13.221], [-4.502, 0.433, 13.193], [-7.852, -4.866, 13.138], [-1.627, -2.683, 13.933], [-4.275, 2.672, 13.851], [-7.559, -2.632, 13.932], [-3.364, -5.317, 14.098], [-5.924, 0.068, 14.123], [0.088, -0.072, 14.146], [-8.119, 3.627, 14.713], [-3.239, -6.936, 14.885], [-5.688, -1.518, 14.89], [-3.673, -3.736, 14.756], [-6.094, 1.714, 14.793], [-0.781, -9.104, 14.997], [-12.542, -1.789, 16.786], [-12.021, 6.149, 16.857], [-10.428, -3.174, 16.833], [-12.168, 3.52, 16.895], [-9.958, 4.788, 16.886], [-8.283, -4.445, 16.732], [-12.363, 0.905, 16.702], [-10.064, 2.14, 16.913], [-7.796, 3.515, 16.756], [-14.707, -0.499, 16.837], [-10.244, -0.503, 16.869], [-7.954, 0.817, 16.856], [-14.19, 7.443, 16.755], [-8.139, -1.798, 16.909], [-14.342, 4.752, 16.725], [-14.549, 2.141, 16.883], [-12.657, 7.536, 18.929], [-12.839, 4.889, 18.93], [-10.532, 6.197, 18.936], [-13.017, 2.205, 18.993], [-10.705, 3.532, 18.971], [-8.383, 4.875, 18.951], [-13.203, -0.453, 18.933], [-10.896, 0.866, 18.964], [-8.566, 2.219, 18.943], [-14.783, 8.856, 18.901], [-11.077, -1.792, 18.945], [-8.743, -0.435, 18.928], [-14.957, 6.196, 18.955], [-8.932, -3.116, 18.955], [-15.152, 3.527, 18.981], [-15.32, 0.868, 18.911], [-12.559, -1.808, 21.107], [-12.019, 6.172, 21.107], [-10.428, -3.138, 21.107], [-12.199, 3.512, 21.107], [-9.888, 4.842, 21.107], [-8.298, -4.468, 21.107], [-12.379, 0.852, 21.107], [-10.068, 2.182, 21.107], [-7.758, 3.512, 21.107], [-14.69, -0.478, 21.107], [-10.248, -0.478, 21.107], [-7.938, 0.852, 21.107], [-14.15, 7.502, 21.107], [-8.118, -1.808, 21.107], [-14.33, 4.842, 21.107], [-14.51, 2.182, 21.107], [-12.67, 7.502, 23.235], [-12.85, 4.842, 23.235], [-10.539, 6.172, 23.235], [-13.03, 2.182, 23.235], [-10.719, 3.512, 23.235], [-8.408, 4.842, 23.235], [-13.21, -0.478, 23.235], [-10.899, 0.852, 23.235], [-8.588, 2.182, 23.235], [-14.8, 8.832, 23.235], [-11.079, -1.808, 23.235], [-8.768, -0.478, 23.235], [-14.98, 6.172, 23.235], [-8.948, -3.138, 23.235], [-15.16, 3.512, 23.235], [-15.34, 0.852, 23.235]]}, "run_times": ["search of a film's placings with PET-MAD (136 atoms): 134 s on 16 vCPUs (AMD EPYC).", "r²SCAN+rVV10 relaxation of a slab, 5 runs (64 to 136 atoms): 44 to 353 s each on 16 vCPUs (AMD EPYC).", "r²SCAN+rVV10 levels of a slab (136 atoms): 236 s on 16 vCPUs (Intel Xeon)."]}